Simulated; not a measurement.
{"formula": "Ti2CrB6", "space_group": "P6/mmm", "property": "magnetocrystalline anisotropy and orbital moments", "method": {"name": "r²SCAN with spin–orbit coupling, in the projected form, by second variation, summed by tetrahedra", "program": "dft", "known_error": "On 20 ferromagnetic metals in our tests, given their measured structures and orders, it had the measured easy direction for 16 and the anisotropy constant within a factor of two for 10, but another order can reverse its sign. r²SCAN has no unique form for spins that can tilt. On 60 random magnets with small cells, in the DFT code but with smearing, older PAW data and coarser k-meshes, the spin–orbit part in its multicollinear form, which we trust less, differed from the projected form's by a median of 21%, and had the other sign for 6. In the projected form, second variation came within 10% of self-consistent runs for 56 of the 58 of those that had both."}, "notes": ["The anisotropy is for 0 K, and includes the dipolar energy. We haven't tested the orbital moments against measurements.", "The remaining notes are on the crystal's structure and ground state.", "r²SCAN puts the magnetic metals Cr, Fe and Co too low in energy beside many of their compounds, so one that has been made can seem unstable, most of all where that element is among its competing phases.", "r²SCAN can give a metal moments that are too large, or that the real one lacks, and can choose the wrong order."], "values": {"anisotropy_constant_MJ_per_m3": -0.11, "anisotropy_energy_meV_per_magnetic_atom": -0.053, "easy_plane_at_right_angles_to": "c", "direction_is_clear_of_the_k_point_error": true, "field_that_turns_it_out_of_the_plane_T": 0.91, "spin_magnetisation_T": 0.32, "orbital_moments_μB": {"spins along c": {"Ti": 0.008, "Cr": -0.007}, "spins along a": {"Ti": 0.005, "Cr": -0.016}}}, "structure": {"cell": {"a": 5.202, "c": 3.181}, "sites": [["Ti", "2c", "1/3", "2/3", 0], ["Cr", "1a", 0, 0, 0], ["B", "6k", 0.3316, 0, 0.5]], "relaxed_in": "r²SCAN", "starting_structure": "a calculated one from the Alexandria database"}, "ground_state": {"method": "r²SCAN", "program": "dft", "energy_above_hull_meV_per_atom": 12, "magnetic_order": "ferromagnetic"}, "notes_on_the_results": {"notes": ["Spin–orbit coupling is added to the collinear state by second variation. In r²SCAN the spin moments within atomic spheres are Cr 2.00 μB.", "The spins lie in the plane at right angles to c. Along c they cost 0.053 meV per magnetic atom more, so K = −0.114 MJ/m³, to within about 0.011 from the k-points and how they are summed.", "In meV per magnetic atom, the energy along a less that along c is made of −0.072 from spin–orbit coupling in second variation with smearing, +0.001 from removing the smearing and +0.017 from the dipolar fields between the atoms (without a sample's shape). Half the change in each element's spin–orbit energy is Ti −0.008, Cr −0.064, B +0.000. That splits what two elements cause together equally between them, and would add up to the first part if second order were exact.", "Orbital moments are means over a site's atoms, projected on orthogonalised (Löwdin) atomic orbitals, in second variation, and positive where parallel to the atom's spin.", "As a magnet it has no easy axis, and so no magnetic hardness.", "The dipolar part is summed over the spin density of the run without spin–orbit coupling. It leaves out each atom's field on itself, taking an atom to be all the points that lie nearest to it. With touching spheres as the atoms, it would be +0.016 meV per magnetic atom, in place of +0.017.", "In its projected form, r²SCAN sees the spin density only along the direction that is being tested, so a tilt of the spins away from that direction has no exchange field.", "The finest k-mesh has 4,704 points. The directions' energies are summed on it by tetrahedra, which have no smearing but converge more slowly with the k-mesh. The density, the spin and orbital moments and the elements' shares have a Gaussian smearing of 0.1 eV. The PAW data and the cutoff, of 528 eV, are the defaults of the DFT code."]}, "run_times": {"this_property": ["r²SCAN single point (9 atoms, 588 k-points, spin-polarised): 11 s on 4 vCPUs (Intel Xeon).", "NumPy and SciPy, dipolar sum over the spin density: 4 s on 4 vCPUs (Intel Xeon).", "r²SCAN single point with force-theorem magnetic anisotropy, continued from the converged state (9 atoms, 588 k-points, 4,704-point k-mesh for the non-self-consistent bands, spin-polarised): 86 s on 4 vCPUs (Intel Xeon).", "Together these used 6.7 vCPU-minutes."]}}